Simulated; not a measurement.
{"series": "Ions by the loss of PMe3 from MF3(PMe3), in the gas", "what_changes": "the central atom, M", "about": "These values are gathered from the members' own records, and the series may have further members that aren't given here. A pair of members is compared in the methods that have both. The methods disagree on it if two put it in opposite orders, each by more than any stated margin, and it's otherwise too close to tell if one is within that margin. Signs are counted likewise. A percentage is null where the mean size is within the margin. Agreement between methods doesn't show that they're right.", "quantities": [{"quantity": "the threshold at 0 K of dissociative ionisation, in eV", "methods_and_checks": ["A threshold is the least energy that an electron has to bring for the parts at rest, with no barrier or resonance calculated, and a negative one means that the step gives out energy. Single points in PySCF, in a triple-zeta basis with diffuse functions (quadruple zeta for CCSD(T)), on ωB97X-D3(BJ) structures, with a shared spin–orbit shift and, unless the value is vertical, zero-point energy. A member may never have been made. Each ion has the lowest form that any start reached. Other isomers weren't searched for, and may lie lower. The check that follows covers only the members that are marked as within it. On 16 measured thresholds of dissociative ionisation (of halomethanes, three hydrides and three carbonyls), ωB97M-V is off by a mean of 0.25 eV (2.1%), which passes the limit of 3% that was set beforehand, as do its trends."], "members": [{"member": "e⁻ + BF3(PMe3) → BF3⁺ + PMe3 + 2 e⁻", "note": "ωB97M-V is 0.38 eV from CCSD(T) for this value, so the main value is unsure.", "ωB97M-V": 15.87, "PBE0-D3(BJ)": 15.84, "r²SCAN-D4": 15.58, "B2GP-PLYP-D3(BJ)": 16.12, "CCSD(T)": 16.25}, {"member": "e⁻ + AlF3(PMe3) → AlF3⁺ + PMe3 + 2 e⁻", "note": "ωB97M-V is 0.41 eV from CCSD(T) for this value, so the main value is unsure.", "ωB97M-V": 15.64, "PBE0-D3(BJ)": 15.6, "r²SCAN-D4": 15.36, "B2GP-PLYP-D3(BJ)": 15.96, "CCSD(T)": 16.04}, {"member": "e⁻ + GaF3(PMe3) → GaF3⁺ + PMe3 + 2 e⁻", "ωB97M-V": 15.47, "PBE0-D3(BJ)": 15.42, "r²SCAN-D4": 15.25, "B2GP-PLYP-D3(BJ)": 15.81}, {"member": "e⁻ + InF3(PMe3) → InF3⁺ + PMe3 + 2 e⁻", "ωB97M-V": 14.54, "PBE0-D3(BJ)": 14.47, "r²SCAN-D4": 14.25, "B2GP-PLYP-D3(BJ)": 14.91}], "agreement": {"margin": 0.05, "all methods": {"on_each_member's_sign": {"agree": 4, "disagree": 0}, "on_each_pair's_order": {"agree": 6, "disagree": 0}}, "PBE0-D3(BJ) against ωB97M-V": {"on_each_member's_sign": {"agree": 4, "disagree": 0}, "on_each_pair's_order": {"agree": 6, "disagree": 0}, "mean_difference": -0.0475, "mean_absolute_difference_as_percent_of_the_mean_size": 0.3, "mean_absolute_difference_in_changes_between_members_as_percent_of_their_mean_size": 3.1}, "r²SCAN-D4 against ωB97M-V": {"on_each_member's_sign": {"agree": 4, "disagree": 0}, "on_each_pair's_order": {"agree": 6, "disagree": 0}, "mean_difference": -0.27, "mean_absolute_difference_as_percent_of_the_mean_size": 1.8, "mean_absolute_difference_in_changes_between_members_as_percent_of_their_mean_size": 5.3}, "B2GP-PLYP-D3(BJ) against ωB97M-V": {"on_each_member's_sign": {"agree": 4, "disagree": 0}, "on_each_pair's_order": {"agree": 6, "disagree": 0}, "mean_difference": 0.32, "mean_absolute_difference_as_percent_of_the_mean_size": 2.1, "mean_absolute_difference_in_changes_between_members_as_percent_of_their_mean_size": 9.1}, "CCSD(T) against ωB97M-V": {"on_each_member's_sign": {"agree": 2, "disagree": 0}, "on_each_pair's_order": {"agree": 1, "disagree": 0}, "mean_difference": 0.39, "mean_absolute_difference_as_percent_of_the_mean_size": 2.5, "mean_absolute_difference_in_changes_between_members_as_percent_of_their_mean_size": 8.7}}}, {"quantity": "the threshold at 0 K of dissociative attachment, with the electron on what remains, in eV", "methods_and_checks": ["A threshold is the least energy that an electron has to bring for the parts at rest, with no barrier or resonance calculated, and a negative one means that the step gives out energy. Single points in PySCF, in a triple-zeta basis with diffuse functions (quadruple zeta for CCSD(T)), on ωB97X-D3(BJ) structures, with a shared spin–orbit shift and, unless the value is vertical, zero-point energy. A member may never have been made. Each ion has the lowest form that any start reached. Other isomers weren't searched for, and may lie lower. Thresholds of attachment aren't checked against measurements."], "members": [{"member": "e⁻ + BF3(PMe3) → BF3⁻ + PMe3", "ωB97M-V": 1.23, "PBE0-D3(BJ)": 1.22, "r²SCAN-D4": 1.16, "B2GP-PLYP-D3(BJ)": 1.27, "CCSD(T)": 1.26}, {"member": "e⁻ + AlF3(PMe3) → AlF3⁻ + PMe3", "ωB97M-V": 0.64, "PBE0-D3(BJ)": 0.57, "r²SCAN-D4": 0.53, "B2GP-PLYP-D3(BJ)": 0.65, "CCSD(T)": 0.55}, {"member": "e⁻ + GaF3(PMe3) → GaF3⁻ + PMe3", "ωB97M-V": -0.21, "PBE0-D3(BJ)": -0.11, "r²SCAN-D4": -0.16, "B2GP-PLYP-D3(BJ)": -0.05}, {"member": "e⁻ + InF3(PMe3) → InF3⁻ + PMe3", "ωB97M-V": -0.86, "PBE0-D3(BJ)": -0.79, "r²SCAN-D4": -0.88, "B2GP-PLYP-D3(BJ)": -0.75}], "agreement": {"margin": 0.05, "all methods": {"on_each_member's_sign": {"agree": 3, "disagree": 0, "too_close_to_tell": 1}, "on_each_pair's_order": {"agree": 6, "disagree": 0}}, "PBE0-D3(BJ) against ωB97M-V": {"on_each_member's_sign": {"agree": 4, "disagree": 0}, "on_each_pair's_order": {"agree": 6, "disagree": 0}, "mean_difference": 0.0225, "mean_absolute_difference_as_percent_of_the_mean_size": 8.5, "mean_absolute_difference_in_changes_between_members_as_percent_of_their_mean_size": 8.3}, "r²SCAN-D4 against ωB97M-V": {"on_each_member's_sign": {"agree": 4, "disagree": 0}, "on_each_pair's_order": {"agree": 6, "disagree": 0}, "mean_difference": -0.0375, "mean_absolute_difference_as_percent_of_the_mean_size": 8.5, "mean_absolute_difference_in_changes_between_members_as_percent_of_their_mean_size": 7.4}, "B2GP-PLYP-D3(BJ) against ωB97M-V": {"on_each_member's_sign": {"agree": 3, "disagree": 0, "too_close_to_tell": 1}, "on_each_pair's_order": {"agree": 6, "disagree": 0}, "mean_difference": 0.08, "mean_absolute_difference_as_percent_of_the_mean_size": 10.9, "mean_absolute_difference_in_changes_between_members_as_percent_of_their_mean_size": 7.3}, "CCSD(T) against ωB97M-V": {"on_each_member's_sign": {"agree": 2, "disagree": 0}, "on_each_pair's_order": {"agree": 1, "disagree": 0}, "mean_difference": -0.03, "mean_absolute_difference_as_percent_of_the_mean_size": 6.4, "mean_absolute_difference_in_changes_between_members_as_percent_of_their_mean_size": 20.3}}}]}